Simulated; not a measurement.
{"formula": "C10H6CdN12", "space_group": "I4_1/amd", "property": "electric field gradients and quadrupole couplings", "method": {"name": "r²SCAN+rVV10", "program": "dft", "known_error": "In our tests on 74 crystals, 83 quadrupole couplings of various elements lay typically 10% from the measured ones, and within 25% four times in five, though small ones can be far off."}, "notes": ["The gradients are for atoms at rest. Vzz is the tensor's principal value of largest size. A coupling is the size of eQVzz/h, for the isotope's tabulated quadrupole moment Q (Stone, IAEA, INDC(NDS)-0833, 2021). A site's number counts its element's sites in the structure's order.", "Our tests had no ²H, and no ¹⁴N in a molecule. Where water or a CH₃, NH₃ or NH₄ group turns, a measured coupling is an average, and can be far smaller.", "The remaining notes are on the crystal's structure and ground state.", "The gap in r²SCAN+rVV10 is typically 20 to 30% too narrow, by our tests."], "caution": "Some of these results are doubtful; see the notes after them.", "values": {"sites": {"Cd": {"Vzz_1e21_V_per_m2": 9.6, "asymmetry": 0.0}, "C1": {"Vzz_1e21_V_per_m2": -1.44, "asymmetry": 0.86}, "C2": {"Vzz_1e21_V_per_m2": 2.37, "asymmetry": 0.37}, "C3": {"Vzz_1e21_V_per_m2": 2.81, "asymmetry": 0.17}, "C4": {"Vzz_1e21_V_per_m2": 4.0, "asymmetry": 0.57}, "N1": {"Vzz_1e21_V_per_m2": -8.92, "asymmetry": 0.26, "Vzz_axis": "at 57° to its shortest bond (to C)", "isotope": "14N", "quadrupole_coupling_size_MHz": 4.41, "highest_NQR_line_MHz": 3.59}, "N2": {"Vzz_1e21_V_per_m2": -6.52, "asymmetry": 0.67, "Vzz_axis": "at 41° to its shortest bond (to C)", "isotope": "14N", "quadrupole_coupling_size_MHz": 3.22, "highest_NQR_line_MHz": 2.96}, "N3": {"Vzz_1e21_V_per_m2": -9.32, "asymmetry": 0.46, "Vzz_axis": "at 52° to its shortest bond (to N)", "isotope": "14N", "quadrupole_coupling_size_MHz": 4.61, "highest_NQR_line_MHz": 3.99}, "H1": {"Vzz_1e21_V_per_m2": 2.9, "asymmetry": 0.05, "isotope": "2H", "quadrupole_coupling_size_MHz": 0.2, "highest_NQR_line_MHz": 0.152}, "H2": {"Vzz_1e21_V_per_m2": 2.8, "asymmetry": 0.06, "isotope": "2H", "quadrupole_coupling_size_MHz": 0.194, "highest_NQR_line_MHz": 0.148}}}, "structure": {"origin_choice": 2, "cell": {"a": 6.448, "c": 32.548}, "sites": [["Cd", "4a", 0, 0.75, 0.125], ["C", "8e", 0, 0.25, 0.1218], ["C", "8e", 0, 0.25, 0.1665], ["C", "8e", 0, 0.25, 0.2479], ["C", "16h", 0, 0.0661, 0.2258], ["N", "16h", 0, 0.0647, 0.1848], ["N", "16h", 0, 0.0806, 0.0985], ["N", "16h", 0, 0.1484, 0.0596], ["H", "8e", 0, 0.25, 0.2812], ["H", "16h", 0, 0.0828, 0.7588]], "relaxed_in": "r²SCAN+rVV10", "starting_structure": "a measured one from the Crystallography Open Database"}, "ground_state": {"method": "r²SCAN+rVV10", "program": "dft", "energy_above_hull_meV_per_atom": 261, "magnetic_order": "none"}, "notes_on_the_results": {"notes": ["By Löwdin's projections, N1's p orbital along the axis of Vzz holds 1.61 electrons, and the two across it 1.15 each on average; N2's p orbital along the axis of Vzz holds 1.53 electrons, and the two across it 1.17 each on average; N3's p orbital along the axis of Vzz holds 1.49 electrons, and the two across it 1.06 each on average. These counts move charge from anions to cations, so they compare only between sites with like neighbours, and to about 0.03 electron. In our tests such counts followed large changes of a gradient, but not always those of about 10%.", "Where the asymmetry is near 1, Vzz's sign and axis say little."]}, "run_times": {"this_property": ["r²SCAN+rVV10 single point with electric field gradients (58 atoms, 64 k-points): 16 s on 16 vCPUs (AMD EPYC).", "r²SCAN+rVV10 single point (58 atoms, 64 k-points): 27 s on 16 vCPUs (AMD EPYC).", "Together these used 11 vCPU-minutes."]}}